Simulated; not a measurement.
{"formula": "SiC", "space_group": "P6_3mc", "property": "surface energy and band edges", "of": {"face": "(1 1 -2 0)", "termination": "SiC, with SiC at 1.54 Å beneath it as cut"}, "method": {"name": "r²SCAN on a slab, with HSE06 for the band edges that are marked so", "program": "dft", "known_error": "In our tests on ten faces, ionisation energies were on average 0.4 eV off in HSE06 and 0.8 in r²SCAN, and up to 1.1 and 1.7 too low (MgO), and seven faces' affinities 0.3 and 0.4 eV off on average, and up to 0.9 and 1.2; the surface energy is untested."}, "notes": ["The band edges are the crystal's own, and leave out the face's states in the gap.", "The cut breaks 14.9 Si–C (1.88 to 1.89 Å) bonds per nm², for the two new faces together.", "The slab is bare and stoichiometric. A learned potential (PET-OMat) chose its cut and starting positions, from which r²SCAN relaxed it, with its middle held. A reconstruction may have been missed.", "The remaining notes are on the crystal's structure and ground state.", "The gap in r²SCAN is typically 20 to 30% too narrow, by our tests."], "caution": "The crystal's structure or ground state is in some doubt; see the notes after the results.", "structure": {"cell": {"a": 3.079, "c": 20.137}, "sites": [["Si", "2a", 0, 0, 0], ["Si", "2b", "1/3", "2/3", 0.1249], ["Si", "2b", "1/3", "2/3", 0.3751], ["Si", "2b", "1/3", "2/3", 0.75], ["C", "2a", 0, 0, 0.0938], ["C", "2b", "1/3", "2/3", 0.2186], ["C", "2b", "1/3", "2/3", 0.4688], ["C", "2b", "1/3", "2/3", 0.844]], "relaxed_in": "r²SCAN", "starting_structure": "a measured one from the Crystallography Open Database", "slab": {"atoms": 176, "thickness_A": 16.9, "surface_cell": {"a": 5.33, "b": 20.14, "gamma": 90.0}}}, "values": {"surface_energy_J_per_m2": 3.11, "ionisation_energy_eV": 6.14, "electron_affinity_eV": 4.01, "ionisation_energy_hse06_eV": 6.51, "electron_affinity_hse06_eV": 3.86, "gap_at_face_eV": 0.94, "filled_surface_states_above_valence_top_eV": 0.48, "empty_surface_states_below_conduction_bottom_eV": 0.72, "tensile_surface_stress_averaged_over_directions_N_per_m": -1.1, "outer_atoms_move_out_from_slab_middle_A": {"Si": -0.24, "C": -0.02}}, "measured": ["Measured on SiC (4H, P63mc): electron affinity 3.2 eV.", "Measured on SiC (6H, P63mc): electron affinity 3.45 eV.", "Measured on SiC (cubic, F-43m): ionisation energy 7 eV (photoemission threshold).", "Measured on SiC (phase not stated): ionisation energy 6.5 eV (approximate value).", "Measured on SiC (phase not stated): mean surface energy 2.8 J/m² (ceramic).", "Measured on SiC (hexagonal, P63mc): mean surface energy 3 J/m²."], "ground_state": {"method": "r²SCAN", "program": "dft", "energy_above_hull_meV_per_atom": 0, "magnetic_order": "none"}, "notes_on_the_results": {"notes": ["The remaining notes are on the crystal's structure and ground state.", "One structure of this formula that might lie lower, SiC (a second form in space group R3m, with 98 atoms in its primitive cell), went uncalculated, so the energy above the hull may be too low."]}, "run_times": {"this_property": ["The learned potential PET-OMat, first guess at the structure, which DFT may not use (16 atoms): 11 s on 4 vCPUs (Intel Xeon).", "The learned potential PET-OMat, screening and relaxations of candidate slabs, 5 runs: from 22 s (at most 128 atoms, 1 face) to 6.7 min (at most 128 atoms, 13 faces) on 16 vCPUs, summing to 13 min.", "r²SCAN relaxation in a fixed cell, 10 runs (cell with vacuum): from 25 s (64 atoms, 6 k-points, 9 steps) to 2.3 min (96 atoms, 24 k-points, 7 steps) on 16 vCPUs (AMD EPYC), summing to 14 min.", "r²SCAN relaxation in a fixed cell (64 atoms, 6 k-points, cell with vacuum, 9 steps): 1.8 min on 4 vCPUs (Intel Xeon Platinum 8488C).", "r²SCAN single point, 16 runs (cell with vacuum): from 16 s (64 atoms, 7 k-points) to 3.2 min (96 atoms, 54 k-points) on 16 vCPUs, summing to 19 min.", "r²SCAN single point, 8 runs: from 5 s (16 atoms, 98 k-points) to 2.3 min (16 atoms, 1,350 k-points) on 4 vCPUs, summing to 6.1 min.", "r²SCAN single point with band energies (176 atoms, 12 k-points, bands at 13 k-points, cell with vacuum): 3.0 min on 16 vCPUs (AMD EPYC).", "r²SCAN single point with band energies, 2 runs (16 atoms, bands at 1 k-point): 5 s (49 k-points) and 8 s (128 k-points) on 4 vCPUs (AMD EPYC).", "HSE06 single point (16 atoms, 128 k-points): 17 s on 16 vCPUs (Intel Xeon).", "HSE06 single point, 4 runs (cell with vacuum): from 9.8 min (64 atoms, 7 k-points) to 35 min (112 atoms, 4 k-points) on 16 vCPUs (AMD EPYC), summing to 96 min.", "Together these used 39 vCPU-hours.", "These runs were for 6 cuts of its faces together."]}}